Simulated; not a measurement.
{"formula": "Cs2KLuCl6", "space_group": "Fm-3m", "property": "band gap", "method": {"name": "HSE06, without phonons or spin–orbit coupling, but for the values that name the coupling", "program": "dft"}, "values": {"band_gap_eV": 6.67, "gap_type": "direct", "valence_top_at": "Γ", "conduction_bottom_at": "Γ", "least_direct_gap_eV": 6.67, "band_gap_with_spin_orbit_eV": 6.6}, "structure": {"cell": {"a": 10.971}, "sites": [["Cs", "8c", 0.25, 0.25, 0.25], ["K", "4a", 0, 0, 0], ["Lu", "4b", 0.5, 0.5, 0.5], ["Cl", "24e", 0.2664, 0, 0]], "relaxed_in": "r²SCAN+rVV10", "starting_structure": "a calculated one from the Materials Project"}, "ground_state": {"method": "r²SCAN+rVV10", "program": "dft", "energy_above_hull_meV_per_atom": 6, "band_gap_eV": 5.97, "magnetic_order": "none"}, "notes_on_the_results": {"notes": ["The gap with spin–orbit coupling is HSE06's, less the 0.07 eV that the coupling takes from the gap in r²SCAN on this structure."], "on_the_method": {"known_error": "In our tests on 19 halides to which it gave over 6 eV, HSE06 was 2 eV narrower than the measured gap on average."}}, "run_times": {"this_property": ["HSE06 single point with band energies (10 atoms, 16 k-points, bands at 2 k-points): 13 s on 16 vCPUs (Intel Xeon).", "r²SCAN single point, 2 runs (10 atoms): 6 s (3×3×3 k-mesh) and 9 s (5×5×5 k-mesh) on 4 vCPUs (Intel Xeon).", "r²SCAN single point with band energies, 2 runs (10 atoms, 3×3×3 k-mesh): 7 s (bands at 2 k-points) and 12 s (bands at 20 k-points) on 4 vCPUs (Intel Xeon).", "r²SCAN+SOC single point with band energies (10 atoms, 3×3×3 k-mesh, with a search for the band edges over many further k-points): 15 s on 16 vCPUs (Intel Xeon).", "Together these used 9.7 vCPU-minutes.", "Of these, the runs added for a study of the band edges with spin–orbit coupling (methods run: r²SCAN, r²SCAN+SOC) used 6.3 vCPU-minutes.", "A calculation may also rest on runs that weren't added for it."]}}